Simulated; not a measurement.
{"formula": "YSc2Au6", "space_group": "C2/m", "property": "orbital make-up of the electronic states", "method": {"name": "r²SCAN, with Löwdin's projections of the states", "program": "our DFT code", "known_error": "In our tests on 61 crystals, our DFT code and VASP agreed within 0.05 eV on a centre and 1 point on a share nine times in ten, but another choice of orbitals often changes a share by 10 to 60% of itself, and typically moves a centre by 0.1 eV, or by 0.3 for an early metal's d and 0.7 for a metal's p."}, "notes": ["Our DFT code projects the states on free atoms' orbitals, made orthogonal by Löwdin's method, and our own script averages over energy, so counts and shares are approximate.", "A shell's centre is the mean energy of the middle 80% of its filled states, over all its element's atoms, and its marks are the means around their 10% and 90% points. Its count includes its share of the bonds, so a formally empty shell has one too.", "Energies are from the Fermi level, and states are counted down to −12 eV, or −17 for Y 4d and Sc 3d. A shell may have gaps between its marks, so its centre is a mean and needn't be a level. Weight in a distant band can pull a mark far out, and the centre too.", "Densities of states are of both spins, and are converged to about 5%, except beside narrow peaks and in dips. Those at the Fermi level are averaged over about 0.1 eV, so beside a steep edge they take in its tail.", "The rest of the states lies in shells that aren't named, such as most elements' outer s, or in no orbital, as between the atoms. Most metals' empty p shells aren't projected on, so their neighbours' counts and shares take in part of that weight.", "The d shells of Y and Sc are wide enough to take in part of the neighbours' states, so their weight in the filled states and at the Fermi level can be too high.", "These states are calculated without spin–orbit coupling, which would split Au 5d."], "structure": {"cell": {"a": 5.075, "b": 15.436, "c": 5.102, "beta": 119.42}, "sites": [["Y", "2a", 0, 0, 0], ["Sc", "4h", 0, 0.334, 0.5], ["Au", "4i", 0.3436, 0, 0.6699], ["Au", "8j", 0.1656, 0.1693, 0.8284]], "relaxed_in": "r²SCAN", "starting_structure": "a calculated one from the Alexandria database"}, "values": {"filled_shells": {"Y 4d": {"electrons_per_atom": 2.3, "centre_eV": -3.29, "lower_mark_eV": -6.4, "upper_mark_eV": -0.5}, "Sc 3d": {"electrons_per_atom": 1.9, "centre_eV": -2.48, "lower_mark_eV": -6.0, "upper_mark_eV": -0.2}, "Au 5d": {"electrons_per_atom": 9.6, "centre_eV": -4.91, "lower_mark_eV": -6.2, "upper_mark_eV": -3.5}}, "states_at_the_fermi_level_per_eV_per_atom": 0.44, "mean_states_per_eV_per_atom_in_ranges_from_the_fermi_level": {"−1.5 to 0 eV": 0.38, "−0.3 to 0 eV": 0.49, "0 to 0.3 eV": 0.35, "0 to 1.5 eV": 0.52}, "shares_at_the_fermi_level_percent": {"Sc 3d": 40, "Y 4d": 13, "Au 5d": 8, "the rest": 39}, "states_at_the_fermi_level_per_eV_per_atom_of_its_element": {"Y 4d": 0.5, "Sc 3d": 0.78, "Au 5d": 0.053}}, "ground_state": {"method": "r²SCAN", "program": "our DFT code", "energy_above_hull_meV_per_atom": 96, "magnetic_order": "none"}, "notes_on_the_results": {"notes": ["Within 1.5 eV of the Fermi level the density of states, per eV and atom and averaged over about 0.1 eV, is highest (0.83) at +1.40 eV. Within 1.5 eV of the Fermi level it is lowest (0.28) at −0.65 eV."]}, "run_times": {"this_property": ["Our DFT code, r²SCAN single point with density of states (9 atoms, 8×8×8 k-mesh, 3,840-point k-mesh for the density of states): 2.6 min on 16 vCPUs (Intel Xeon)."]}}